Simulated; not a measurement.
{"material": "amorphous SiO₂/largely crystalline HfO₂ with an oxide layer of 75% W and 25% Ce", "family": "dipole layers between amorphous silica and largely crystalline hafnia", "design": {"dopant": "W", "codopant": "Ce", "share": 25}, "added_cations_1e14_per_cm2": {"Ce": 1.81, "W": 5.44}, "method": "Learned potentials made this structure. NEP89 quenched the two films, and PET-MAD relaxed them, and then, with every mass set to 25 u, melted the middle of the stack at 5000 K, held it at 3200 K for 4.5 ps, cooled it to 1400 K in 9 ps and then to 100 K, and relaxed it. r²SCAN at 500 eV (PAW, Γ point, dipole correction) then relaxed it for up to 12 steps, towards 0.12 eV/Å. Atoms tagged 0 stayed where the potentials put them, and those tagged 2 moved as one body. The undoped stacks' and crystalline oxides' values were calculated beforehand in the DFT code, with the same PAW files. A threshold shift is the vacuum step of a blank, which is the same stack with a layer of HfO₂, less this stack's.", "check_against_measurements": "This method missed its check: for six elements, differences between mean shifts were 0.32 V off, where 0.25 was allowed and predicting no change gives 0.44. That supports a large change's direction, and not its size. The other quantities are unchecked. No measured shift was compared for Ce. No measured shift was compared for W.", "limits": "There is no silicon channel, gate metal or fixed charge, and the layer was put at the interface by hand. The potentials have no explicit long-range electrostatics. PET-MAD's energies favour large dipoles more than r²SCAN's do, so it probably exaggerates differences between layers. The slab's free faces can set its gap. The melt's height is fixed by an assumed volume for each oxide, which the added thickness mostly repeats.", "note": "This is one small glass. Its step scatters from glass to glass by 0.6 to 1.2 V, depending on the layer, so only the mean of many is a prediction. A state's shares are as the DFT code divides it among the atoms, and another division would give other shares.", "zero_of_the_shifts": "The blank only adds HfO₂ to HfO₂, which should shift nothing, yet its vacuum step lies 0.26 ± 0.05 V from that of the stack with no layer, for an unknown cause. So the zero of these shifts is unsure by about that much, and those from the blank were mostly more negative than the measured ones.", "threshold_shift_of_all_cells_V": {"mean": -0.38, "standard_error": 0.066, "cells": 123, "mean_from_the_stack_with_no_layer": -0.108}, "r2SCAN": {"vacuum_step_hafnia_less_silica_eV": -2.237, "slab_gap_eV": 1.773, "highest_filled_state_shares": {"O": 0.94, "Si": 0.03, "Hf": 0.0, "W": 0.01, "Ce": 0.03}, "lowest_empty_state_shares": {"O": 0.04, "Si": 0.0, "Hf": 0.0, "W": 0.01, "Ce": 0.95}, "threshold_shift_V": 1.135, "largest_force_left_eV_per_angstrom": 0.084, "dopants": {"Ce": {"effective_coordination_number": 5.17, "oxygen_bond_angstrom": 2.229, "share_of_its_oxygens_on_Si": 0.33, "share_of_its_oxygens_on_Hf": 0.25}, "W": {"effective_coordination_number": 4.45, "oxygen_bond_angstrom": 1.842, "share_of_its_oxygens_on_Si": 0.07, "share_of_its_oxygens_on_Hf": 0.61}}, "Si_O_Si_bridges": 45, "oxygens_on_one_Si": 6, "O_O_bonds": 0}, "structure_from_the_learned_potentials": {"cell_angstrom": [10.5, 10.5, 30.0], "elements": "O Si O Si O O Si Si O Si O Si O O O O Si O O O O Si Si O O O Si O O O O O Si O O O O Si O O O O Si O O Si Si Si O O O Si O O Si O O O O O O Si Si O O O O O Si Si Si Si O O O O O Hf O Hf O Hf O O O O Hf O O O Hf O O O Hf Hf O O O O O Hf O O O Hf O O O O O Hf Hf Hf Hf Hf Hf O O Hf O O O O Hf Hf O Hf O O Hf O Hf O O O O Hf Hf Hf O O O O O O O O W O Ce O W W O O O O O O O O O O O O O W W O Ce O W O", "tags": "110001111000001110101000011001101010100010010100000011001001111111111100121211121111221212211211111221221222122112122122212212122222111122121211111111111111111111111111111111", "positions_angstrom": [[2.133, 8.35, 12.676], [7.02, 1.198, 10.433], [5.775, 4.204, 5.312], [0.482, 7.724, 5.956], [7.397, 4.171, 7.322], [2.58, 3.775, 9.776], [4.199, 0.434, 11.147], [2.51, 6.976, 11.9], [0.7, 2.364, 11.259], [7.151, 4.893, 5.875], [1.87, 5.605, 8.191], [2.647, 4.184, 8.201], [4.549, 8.046, 6.213], [10.038, 4.964, 7.187], [6.884, 2.44, 9.386], [7.418, 5.258, 9.817], [6.448, 6.524, 9.599], [0.224, 9.252, 5.411], [7.516, 7.745, 9.554], [6.677, 8.81, 7.326], [3.13, 1.374, 10.353], [1.114, 0.074, 5.864], [10.056, 5.0, 5.556], [2.691, 8.866, 8.117], [0.391, 0.531, 7.232], [9.036, 5.811, 11.916], [2.289, 2.649, 10.916], [0.072, 7.45, 7.531], [1.223, 1.496, 5.083], [10.042, 6.024, 9.61], [0.883, 0.122, 12.877], [8.544, 4.627, 5.051], [2.785, 8.831, 9.736], [0.797, 4.043, 5.075], [3.742, 0.194, 12.677], [3.434, 2.932, 5.367], [7.043, 10.304, 9.607], [5.918, 7.465, 6.844], [4.088, 4.281, 7.466], [10.306, 6.548, 5.073], [10.315, 6.644, 14.113], [8.363, 1.619, 7.417], [0.286, 5.98, 8.212], [9.297, 3.654, 10.26], [2.669, 10.062, 5.917], [5.378, 6.594, 12.609], [9.507, 0.617, 8.039], [7.537, 9.067, 8.672], [5.611, 6.534, 8.137], [2.092, 7.518, 5.904], [8.942, 9.605, 8.144], [4.738, 3.371, 6.27], [10.179, 8.278, 12.01], [9.96, 1.182, 9.445], [7.131, 2.637, 7.807], [1.788, 3.089, 7.329], [5.792, 5.248, 13.444], [5.706, 2.26, 7.04], [6.842, 6.506, 5.908], [6.057, 7.839, 13.439], [4.16, 9.567, 10.248], [9.71, 2.166, 10.669], [10.276, 6.702, 12.496], [5.651, 6.645, 11.008], [3.772, 6.436, 12.716], [2.856, 7.31, 10.337], [5.67, 1.109, 11.294], [1.469, 9.517, 10.43], [0.981, 9.301, 11.994], [8.918, 5.188, 10.418], [1.808, 2.898, 5.691], [3.081, 8.616, 6.551], [9.015, 0.518, 21.352], [2.015, 8.98, 24.945], [10.389, 8.334, 20.025], [5.515, 8.978, 24.94], [6.186, 3.289, 15.529], [0.451, 6.503, 20.647], [5.309, 7.737, 20.475], [3.766, 2.581, 24.507], [5.172, 10.343, 17.602], [3.636, 1.298, 20.856], [2.269, 0.482, 17.725], [7.355, 3.034, 19.595], [3.768, 4.05, 23.116], [7.267, 4.049, 23.125], [5.835, 1.469, 16.571], [2.024, 6.537, 24.889], [2.043, 9.519, 15.471], [0.264, 4.053, 23.128], [7.264, 2.576, 24.511], [9.398, 10.364, 16.816], [5.254, 2.509, 20.804], [9.014, 6.536, 24.896], [5.73, 9.411, 19.358], [0.371, 1.535, 20.821], [4.24, 5.438, 16.589], [6.74, 8.388, 17.04], [2.019, 5.381, 21.376], [2.018, 3.729, 24.936], [7.269, 1.324, 22.925], [7.515, 6.531, 17.441], [3.773, 6.578, 22.93], [0.257, 1.327, 22.93], [9.741, 2.97, 19.975], [5.518, 5.168, 23.413], [0.262, 9.299, 23.131], [7.268, 6.577, 22.934], [2.3, 7.769, 20.473], [3.764, 9.298, 23.124], [9.013, 3.728, 24.944], [7.123, 6.537, 20.745], [3.718, 6.444, 20.822], [3.766, 7.83, 24.517], [9.197, 9.187, 18.63], [0.265, 7.832, 24.524], [9.015, 5.168, 23.42], [7.464, 0.038, 19.225], [5.516, 1.284, 24.877], [7.265, 7.829, 24.521], [3.764, 1.324, 22.925], [7.625, 7.957, 19.4], [7.267, 9.296, 23.126], [5.516, 6.534, 24.89], [5.407, 3.92, 19.393], [0.263, 2.58, 24.515], [0.134, 0.33, 19.21], [5.516, 10.412, 23.408], [0.267, 6.579, 22.939], [9.013, 8.98, 24.949], [2.013, 10.416, 23.413], [5.512, 3.726, 24.937], [1.883, 9.407, 19.354], [1.153, 5.79, 18.862], [3.249, 8.539, 17.895], [9.02, 5.81, 21.098], [2.013, 1.288, 24.881], [9.013, 10.416, 23.414], [7.255, 1.329, 20.803], [2.018, 5.169, 23.414], [3.775, 5.249, 19.143], [9.011, 1.286, 24.888], [6.617, 6.175, 15.749], [5.52, 5.264, 21.282], [3.76, 3.768, 14.65], [8.779, 4.736, 17.678], [10.373, 2.355, 17.608], [0.846, 1.408, 15.472], [2.456, 5.412, 17.563], [5.761, 10.497, 21.213], [2.473, 1.363, 13.851], [6.584, 10.317, 15.169], [8.825, 3.104, 18.318], [6.677, 8.546, 15.132], [3.809, 10.168, 19.74], [8.402, 8.37, 14.877], [7.77, 2.087, 17.264], [2.044, 3.846, 17.082], [5.065, 2.67, 17.947], [1.857, 0.033, 21.288], [8.356, 1.507, 11.36], [4.051, 0.87, 15.632], [9.278, 7.483, 17.366], [6.65, 5.544, 18.997], [4.605, 8.544, 15.522], [2.139, 2.449, 20.44], [2.828, 2.904, 12.41], [3.573, 9.633, 16.449], [5.15, 4.673, 15.126], [1.189, 6.039, 11.969], [0.165, 7.97, 15.672], [1.74, 6.509, 16.327], [0.536, 0.699, 17.055], [0.676, 9.093, 17.659]]}, "structure_after_r2SCAN": {"cell_angstrom": [10.5, 10.5, 30.0], "elements": "O Si O Si O O Si Si O Si O Si O O O O Si O O O O Si Si O O O Si O O O O O Si O O O O Si O O O O Si O O Si Si Si O O O Si O O Si O O O O O O Si Si O O O O O Si Si Si Si O O O O O Hf O Hf O Hf O O O O Hf O O O Hf O O O Hf Hf O O O O O Hf O O O Hf O O O O O Hf Hf Hf Hf Hf Hf O O Hf O O O O Hf Hf O Hf O O Hf O Hf O O O O Hf Hf Hf O O O O O O O O W O Ce O W W O O O O O O O O O O O O O W W O Ce O W O", "tags": "110001111000001110101000011001101010100010010100000011001001111111111100121211121111221212211211111221221222122112122122212212122222111122121211111111111111111111111111111111", "positions_angstrom": [[2.13, 8.264, 12.63], [6.984, 1.192, 10.424], [5.775, 4.204, 5.312], [0.482, 7.724, 5.956], [7.397, 4.171, 7.322], [2.557, 3.754, 9.768], [4.144, 0.415, 11.142], [2.465, 6.887, 11.835], [0.666, 2.344, 11.29], [7.151, 4.893, 5.875], [1.87, 5.605, 8.191], [2.647, 4.184, 8.201], [4.549, 8.046, 6.213], [10.038, 4.964, 7.187], [6.872, 2.441, 9.385], [7.419, 5.242, 9.733], [6.431, 6.5, 9.591], [0.224, 9.252, 5.411], [7.456, 7.761, 9.588], [6.677, 8.81, 7.326], [3.057, 1.327, 10.337], [1.114, 0.074, 5.864], [10.056, 5.0, 5.556], [2.691, 8.866, 8.117], [0.391, 0.531, 7.232], [8.954, 5.762, 11.868], [2.244, 2.625, 10.886], [0.072, 7.45, 7.531], [1.223, 1.496, 5.083], [10.027, 6.013, 9.602], [0.843, 0.058, 12.826], [8.544, 4.627, 5.051], [2.749, 8.783, 9.728], [0.797, 4.043, 5.075], [3.681, 0.211, 12.678], [3.434, 2.932, 5.367], [7.026, 10.308, 9.593], [5.918, 7.465, 6.844], [4.088, 4.281, 7.466], [10.306, 6.548, 5.073], [10.242, 6.36, 14.065], [8.363, 1.619, 7.417], [0.286, 5.98, 8.212], [9.286, 3.624, 10.235], [2.669, 10.062, 5.917], [5.284, 6.327, 12.584], [9.507, 0.617, 8.039], [7.537, 9.067, 8.672], [5.611, 6.534, 8.137], [2.092, 7.518, 5.904], [8.942, 9.605, 8.144], [4.738, 3.371, 6.27], [10.137, 8.199, 12.113], [9.96, 1.165, 9.453], [7.131, 2.637, 7.807], [1.788, 3.089, 7.329], [5.616, 4.948, 13.415], [5.706, 2.26, 7.04], [6.842, 6.506, 5.908], [5.952, 7.538, 13.468], [4.099, 9.527, 10.287], [9.68, 2.14, 10.671], [10.216, 6.594, 12.463], [5.628, 6.478, 11.007], [3.676, 6.247, 12.652], [2.843, 7.248, 10.293], [5.613, 1.099, 11.26], [1.394, 9.402, 10.418], [0.949, 9.206, 11.992], [8.892, 5.155, 10.363], [1.808, 2.898, 5.691], [3.081, 8.616, 6.551], [8.815, 0.002, 21.336], [1.819, 8.506, 24.929], [10.217, 7.856, 20.032], [5.319, 8.504, 24.924], [5.991, 2.953, 15.492], [0.258, 6.005, 20.615], [5.105, 7.256, 20.404], [3.57, 2.106, 24.491], [4.955, 9.995, 17.58], [3.43, 0.838, 20.842], [2.087, 0.021, 17.72], [7.134, 2.546, 19.541], [3.572, 3.576, 23.1], [7.072, 3.574, 23.109], [5.579, 1.082, 16.491], [1.828, 6.063, 24.873], [1.833, 8.971, 15.524], [0.069, 3.578, 23.112], [7.069, 2.102, 24.495], [9.222, 9.881, 16.829], [5.044, 2.03, 20.76], [8.819, 6.062, 24.88], [5.513, 8.935, 19.266], [0.155, 1.065, 20.804], [4.1, 5.02, 16.642], [6.488, 7.974, 17.144], [1.826, 4.909, 21.364], [1.823, 3.254, 24.92], [7.073, 0.849, 22.909], [7.303, 6.105, 17.471], [3.578, 6.104, 22.914], [0.062, 0.852, 22.914], [9.495, 2.441, 19.927], [5.322, 4.693, 23.397], [0.067, 8.824, 23.115], [7.072, 6.102, 22.918], [2.117, 7.277, 20.439], [3.568, 8.824, 23.108], [8.817, 3.253, 24.928], [6.927, 6.065, 20.74], [3.534, 5.968, 20.81], [3.571, 7.355, 24.501], [9.009, 8.723, 18.672], [0.069, 7.357, 24.508], [8.819, 4.694, 23.404], [7.269, -0.447, 19.204], [5.321, 0.81, 24.861], [7.07, 7.354, 24.505], [3.568, 0.849, 22.909], [7.47, 7.479, 19.435], [7.072, 8.821, 23.11], [5.321, 6.06, 24.874], [5.214, 3.456, 19.37], [0.068, 2.106, 24.499], [-0.05, -0.135, 19.199], [5.32, 9.938, 23.392], [0.072, 6.105, 22.923], [8.817, 8.505, 24.933], [1.818, 9.941, 23.397], [5.317, 3.252, 24.921], [1.718, 8.928, 19.367], [0.947, 5.275, 18.839], [3.138, 8.113, 17.898], [8.827, 5.321, 21.093], [1.818, 0.814, 24.865], [8.818, 9.941, 23.398], [7.062, 0.832, 20.771], [1.822, 4.694, 23.398], [3.572, 4.768, 19.142], [8.816, 0.811, 24.872], [6.4, 5.865, 15.735], [5.323, 4.79, 21.275], [3.564, 3.49, 14.647], [8.516, 4.254, 17.601], [10.154, 1.895, 17.547], [0.709, 0.863, 15.466], [2.282, 4.924, 17.558], [5.58, 10.016, 21.193], [2.353, 1.361, 13.796], [6.402, 9.931, 15.217], [8.586, 2.617, 18.254], [6.488, 8.156, 15.199], [3.627, 9.712, 19.745], [8.218, 7.938, 15.008], [7.54, 1.598, 17.215], [1.877, 3.367, 17.035], [4.847, 2.283, 17.886], [1.659, -0.447, 21.271], [8.322, 1.488, 11.356], [3.793, 0.483, 15.592], [9.072, 7.018, 17.418], [6.462, 5.078, 18.993], [4.417, 8.164, 15.506], [1.917, 1.972, 20.438], [2.814, 2.886, 12.366], [3.363, 9.236, 16.444], [4.99, 4.364, 15.112], [1.124, 5.975, 11.897], [-0.006, 7.523, 15.745], [1.585, 6.036, 16.333], [0.347, 0.232, 17.054], [0.508, 8.615, 17.682]]}, "run_times": ["melt and quench of 2 cells with the learned potential PET-MAD, 64 runs (174 atoms): 2,205 to 5,605 s each on 4 vCPUs (AMD EPYC, Intel Xeon).", "r²SCAN relaxation, 128 runs (174 atoms): 479 to 16,549 s each on 16 vCPUs (AMD EPYC, Intel Xeon).", "HSE06 single point, 4 runs (174 atoms): 662 to 1,140 s each on 16 vCPUs (AMD EPYC, Intel Xeon)."]}